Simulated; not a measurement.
{"formula": "La3Sn2O", "space_group": "Pnma", "property": "plasma frequency and Fermi velocity", "method": {"name": "r²SCAN", "program": "The DFT code and BoltzTraP2 26.3.1", "known_error": "In our tests on 28 metals, its plasma frequencies missed the measured ones by 13% in the median and were mostly too high, most of all in the magnets Fe and FeSn, at 1.7 and 2.6 times the measured."}, "notes": ["BoltzTraP2 interpolated the bands from 160 irreducible k-points. The sums over the Fermi surface are at 300 K, without spin–orbit coupling. The plasma frequency is Drude's, unscreened. All electrons are taken to have one mean free path λ, which isn't calculated. Correlations that make electrons heavier are left out."], "structure": {"cell": {"a": 9.415, "b": 4.304, "c": 18.276}, "sites": [["La", "4c", 0.0234, 0.25, 0.1083], ["La", "4c", 0.1385, 0.25, 0.5786], ["La", "4c", 0.3237, 0.25, 0.767], ["Sn", "4c", 0.2482, 0.25, 0.9546], ["Sn", "4c", 0.4172, 0.25, 0.2167], ["O", "4c", 0.3655, 0.25, 0.6351]], "relaxed_in": "r²SCAN", "starting_structure": "a calculated one from the Alexandria database"}, "values": {"plasma_frequency_eV": 2.04, "rms_fermi_velocity_1e5_m_per_s": 3.69, "resistivity_times_mean_free_path_1e-16_ohm_m2": 45.8, "lowest_plasma_frequency_eV": 0.6, "highest_plasma_frequency_eV": 3.21, "resistivity_times_mean_free_path_along_best_axis_1e-16_ohm_m2": 18.9, "resistivity_times_mean_free_path_along_worst_axis_1e-16_ohm_m2": 445}, "ground_state": {"method": "r²SCAN", "program": "dft", "energy_above_hull_meV_per_atom": 74, "magnetic_order": "none"}, "notes_on_the_results": {"notes": ["The plasma frequency is 3.21 eV along b, 1.33 along a and 0.60 along c, with a root mean square of 2.04. On their own k-mesh, these sums have 0.36 states per eV and atom at the Fermi level.", "The resistivity times λ is 18.9 × 10⁻¹⁶ Ω m² along b, 97.1 along a and 445 along c, with a harmonic mean of 45.8."]}, "run_times": {"this_property": ["r²SCAN single point with band energies, 5 runs (24 atoms, 72 k-points): from 36 s (bands at 64 k-points) to 4.0 min (bands at 320 k-points) on 16 vCPUs (AMD EPYC), summing to 11 min.", "BoltzTraP2, band interpolation and Boltzmann transport, 3 runs (24 atoms): from 2 s (12 bands, 30 irreducible k-points) to 3 s (13 bands, 160 irreducible k-points) on 4 vCPUs (AMD EPYC), summing to 7 s.", "Together these used 2.8 vCPU-hours."]}}